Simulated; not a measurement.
{"formula": "BaBiSbO6", "space_group": "P-31c", "property": "point defect", "of": {"defect": "W on Sb's site"}, "method": {"name": "DD-RSH-CAM supercell at one k-point, with the atoms held where r²SCAN left them after a search in PBEsol, and corrected for its size", "program": "VASP 6.6.1, with our DFT code for the band gap and the permittivities, and pydefect 0.10.1 for the correction", "known_error": "Seventeen donors' levels were 0.19 eV from measured ones on average, but the six deeper than 0.1 eV were 0.4 off and the worst 1.7."}, "notes": ["Charges from +1 to −1 were calculated, in a supercell of 54 atoms whose images lie 9.5 Å apart. There, at one mean-value k-point, away from Γ, VASP relaxed ten defect structures with PBEsol, and then, with r²SCAN, the best at each charge that the defect held. A relaxation stops, often at its first step in the second functional, once it is predicted to gain under 4 meV more in the first or 8 meV in the second, and that gain is counted. One that runs out of steps may have up to 50 meV left. The size correction (after Kumagai and Oba) uses a static permittivity of 8.1 to 11.6 by axis.", "Where W has a partly filled d or f shell, its levels are less sure, since its structures and spins come from semilocal functionals, and a hybrid too can misplace such a shell.", "Each charge's spin was chosen at a k-point that splits degenerate levels, and in PBEsol unless another came close there, so a higher one may be the true one. Only the nearest neighbours are listed, so longer bonds may be left out.", "In our tests on nine oxides of Zn, Cd or main-group metals, DD-RSH-CAM's gap was always wider than the measured one, by 0.7 eV on average. So this gap may be too wide, and levels may lie nearer one edge or both than is given.", "Spin–orbit coupling is left out, though it is strong in the 5d shell of W, so any level or spin that involves that shell is less sure.", "The remaining notes are on the crystal's structure and ground state.", "The gap in r²SCAN is typically 20 to 30% too narrow, by our tests."], "caution": "Some of these results are doubtful; see the notes after them.", "values": {"host_band_gap_eV": 4.94, "stable_charges": null, "transition_levels": [{"charges": "+1/-1", "above_valence_band_eV": null, "below_conduction_band_eV": null}]}, "structure": {"cell": {"a": 5.469, "c": 11.574}, "sites": [["Ba", "2b", 0, 0, 0], ["Bi", "2c", "1/3", "2/3", 0.25], ["Sb", "2d", "2/3", "1/3", 0.25], ["O", "12i", 0.0149, 0.39, 0.6507]], "relaxed_in": "r²SCAN", "starting_structure": "a calculated one from the Alexandria database"}, "ground_state": {"method": "r²SCAN", "program": "our DFT code", "energy_above_hull_meV_per_atom": 3, "magnetic_order": "none"}, "notes_on_the_results": {"notes": ["VASP then ran DD-RSH-CAM on two of the defect's structures and on the perfect cell, with the atoms held. Those are the states that were stable in r²SCAN or might become so, with any other spin that lay lowest in PBEsol but that neither of the two could hold, and the hybrid hasn't tested any other charge. The valence-band top is the perfect cell's highest level, moved by r²SCAN's step from its k-point to the true top, and the gap of 4.9 eV is DD-RSH-CAM's by our DFT code. These values leave out spin–orbit coupling, which widens the ground state's gap by 0.03 eV. DD-RSH-CAM's share of exact exchange falls from 100% at short range to 28% at long range, which is the inverse of the crystal's electronic permittivity, and is half way between at 0.4 Å.", "The study in r²SCAN has these doubts. At a charge of −1, but for the move of the conduction-band bottom to HSE06's, electrons are bound hardly more deeply than in the perfect crystal, if at all, and may lie on the host. So that charge isn't counted. Whether a charge more negative than 0 is stable isn't known, since that turns on an energy that this method can't give. The hybrid ran only on its structures, so a level beside a charge of −1 isn't settled here either.", "As the Fermi level rises through the gap, the defect's charge seems to go from +1 to −1. (+1/−1) isn't settled: at a charge of 0, the search for a trapped electron found only one that has at most a quarter of its orbital on any one atom, and whose depth this method can't give. Such a carrier can still be a small polaron that one atom shares with its neighbours. By r²SCAN or r²SCAN+rVV10, with the self-interaction taken out, most that we examined had over two thirds of their orbital on seven atoms. Whatever that state's energy, the charges +1 and −1 cross 3.57 eV above the valence-band top and 1.38 eV below the conduction-band bottom, so the donor level is at least that deep. The charge of −1 may not be stable at all, since the state at a charge of 0 may lie lower.", "Counting from the valence-band top, the study from r²SCAN's energies, in HSE06's gap of 3.4 eV, has (+1/−1) unsettled at 2.70 eV. Not all of that study's levels are settled.", "At a charge of +1, it has 6 O at 1.93 Å, where Sb had 6 O at 2.00 Å. At a charge of −1, it has 6 O at 1.83 to 2.03 Å, where Sb had 6 O at 2.00 Å.", "At a charge of −1, DD-RSH-CAM leaves a force of 0.9 eV/Å, net of any in the perfect cell, on an atom, so that state might gain up to some tenths of an eV by relaxing."]}, "run_times": {"this_property": ["Our DFT code, r²SCAN DFPT permittivity and Born charges with their ground state (18 atoms, 75 k-points, further k-points of its own for the field's response): 16 s on 16 vCPUs (AMD EPYC).", "Our DFT code, RPA@r²SCAN dielectric matrix at one q-point with its ground state (18 atoms, 4 k-points, 1,251 empty bands, 150 eV screening cutoff): 27 s on 16 vCPUs (AMD EPYC).", "Our DFT code, DD-RSH-CAM single point (18 atoms, 48 k-points): 47 s on 16 vCPUs (AMD EPYC).", "Our DFT code, DD-RSH-CAM's screened stand-in single point with band energies (18 atoms, 48 k-points, bands at 1 k-point): 82 s on 16 vCPUs (AMD EPYC).", "Our DFT code, r²SCAN single point (18 atoms, 48 k-points): 9 s on 4 vCPUs (AMD EPYC).", "Our DFT code, HSE06 single point with band energies (18 atoms, 48 k-points, bands at 1 k-point): 61 s on 16 vCPUs (AMD EPYC).", "Our DFT code, r²SCAN single point with band energies (18 atoms, 75 k-points, bands at 4 k-points): 12 s on 4 vCPUs (AMD EPYC).", "Our DFT code, r²SCAN DFPT Γ-point phonons, permittivity and Born charges with their ground state (18 atoms, 75 k-points, further k-points of its own for the field's response): 55 s on 16 vCPUs (AMD EPYC).", "pydefect, finite-size charge corrections, 18 runs: 2 to 4 s each on 4 vCPUs, summing to 53 s.", "Its runs, timed or not, include those on the perfect crystal, and the semilocal search for the defect's structures."]}}